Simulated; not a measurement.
{"formula": "NaI", "space_group": "Fm-3m", "property": "the bulk modulus, at the volume where the RPA's energy is least", "method": {"name": "a repeat of the RPA on the bulk modulus, starting from the crystal as relaxed in r²SCAN+rVV10", "program": "our DFT code", "as_run": ["Only the RPA's energies were repeated. The cells and the curve's shape are the same in both results."], "by_quantity": ["bulk modulus: RPA"], "the_first_calculation_in_general": "Exact exchange plus correlation in the random-phase approximation (RPA), on r²SCAN's orbitals, at five volumes, without vibrations. The ground state's own method gives the curve's shape. Against measurements listed by Goldzak et al. (2022) and Levämäki et al. (2014), it missed on average by 2% for seven simple insulators, 4% for ten nonmagnetic transition metals and 7% for five soft metals. r²SCAN missed by 3, 8 and 6%. VASP gives the exchange and correlation energies, or our DFT code for a soft metal, and in a check the other repeats them. Our own scripts choose the cells, combine and extrapolate the runs, and fit the curve.", "caveats": ["The error is judged from the energies' scatter and their changes with the settings, and from the error of the volume, on which a modulus depends steeply. It leaves out the RPA's own error."]}, "notes": ["Our DFT code calculated the energy by the RPA, with exact exchange, on r²SCAN's orbitals, at 26.79, 29.61, 32.72, 36.17 and 39.97 Å³ per atom.", "The error is judged from the energies' scatter and their changes with the settings, and from the error of the volume, on which a modulus depends steeply. It leaves out the RPA's own error. The calculations went as far as 64 k-points.", "Only the RPA's energies were repeated. The cells and the curve's shape are the same in both results."], "structure": {"cell": {"a": 6.397}, "sites": [["Na", "4a", 0, 0, 0], ["I", "4b", 0.5, 0.5, 0.5]], "relaxed_in": "r²SCAN+rVV10", "starting_structure": "a measured one from the Crystallography Open Database"}, "values": {"bulk_modulus_by_the_RPA_in_GPa": 19}, "notes_on_the_results": {"notes": ["Bulk modulus by the RPA: 19 ± 2 GPa, at zero pressure and without vibrations. That is at 32.62 Å³ per atom, where its energy is least.", "From the same cells r²SCAN+rVV10 gives 19 GPa, at its own 32.72 Å³ per atom.", "At those volumes the RPA's energy lies 88, 19, 0, 18 and 65 meV per atom above the lowest of them, and r²SCAN+rVV10's figures are 92, 21, 0, 18 and 65.", "r²SCAN+rVV10's curve is scaled and tilted to fit the RPA's energies, which scatter about it by 0.3 meV per atom. The symmetry is kept, so nothing here tests whether the crystal is stable."], "on_the_method": {"uncertainty_of_the_calculation": {"bulk modulus": "1.1 GPa"}}}, "run_times": {"this_calculation": ["Our DFT code, r²SCAN single point, 5 runs (2 atoms, 6×6×6 k-mesh, 1,100 eV cutoff): 2 s each on 4 vCPUs (AMD EPYC), summing to 10 s.", "Our DFT code, RPA@r²SCAN total energy with its ground state, 5 runs (2 atoms, 3×3×3 k-mesh, 400 eV response cutoff): from 27 s (380 empty bands) to 3.2 min (513 empty bands) on 16 vCPUs, summing to 5.6 min.", "Our DFT code, RPA@r²SCAN total energy at reduced cutoffs with its ground state, 10 runs (2 atoms, 200 eV response cutoff): from 12 s (3×3×3 k-mesh, 122 empty bands) to 81 s (4×4×4 k-mesh, 164 empty bands) on 16 vCPUs, summing to 8.7 min.", "Together these used 3.8 vCPU-hours."]}}